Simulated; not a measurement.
{"formula": "Ag3Zn2Al", "space_group": "P4/mmm", "property": "plasma frequency and Fermi velocity", "method": {"name": "r²SCAN", "program": "The DFT code and BoltzTraP2 26.3.1", "known_error": "In our tests on 28 metals, its plasma frequencies missed the measured ones by 13% in the median and were mostly too high, most of all in the magnets Fe and FeSn, at 1.7 and 2.6 times the measured."}, "notes": ["BoltzTraP2 interpolated the bands from 216 irreducible k-points. The sums over the Fermi surface are at 300 K, without spin–orbit coupling. The plasma frequency is Drude's, unscreened. All electrons are taken to have one mean free path λ, which isn't calculated. Correlations that make electrons heavier are left out."], "structure": {"cell": {"a": 3.165, "c": 9.381}, "sites": [["Ag", "1a", 0, 0, 0], ["Ag", "2g", 0, 0, 0.3313], ["Zn", "2h", 0.5, 0.5, 0.1631], ["Al", "1d", 0.5, 0.5, 0.5]], "relaxed_in": "r²SCAN", "starting_structure": "a calculated one from the Alexandria database"}, "values": {"plasma_frequency_eV": 8.0, "rms_fermi_velocity_1e5_m_per_s": 13.7, "resistivity_times_mean_free_path_1e-16_ohm_m2": 10.9, "lowest_plasma_frequency_eV": 7.57, "highest_plasma_frequency_eV": 8.21, "resistivity_times_mean_free_path_along_best_axis_1e-16_ohm_m2": 10.4, "resistivity_times_mean_free_path_along_worst_axis_1e-16_ohm_m2": 12.3}, "ground_state": {"method": "r²SCAN", "program": "dft", "energy_above_hull_meV_per_atom": 29, "magnetic_order": "none"}, "notes_on_the_results": {"notes": ["The plasma frequency is 8.21 eV in the ab plane and 7.57 along c, with a root mean square of 8.00. On their own k-mesh, these sums have 0.20 states per eV and atom at the Fermi level.", "The resistivity times λ is 10.4 × 10⁻¹⁶ Ω m² in the ab plane and 12.3 along c, with a harmonic mean of 10.9."]}, "run_times": {"this_property": ["r²SCAN single point with band energies, 3 runs (6 atoms, 486 k-points): from 11 s (bands at 90 k-points) to 22 s (bands at 320 k-points) on 4 vCPUs (AMD EPYC), summing to 49 s.", "BoltzTraP2, band interpolation and Boltzmann transport, 2 runs (6 atoms, 4 bands): 9 s (90 irreducible k-points) and 14 s (216 irreducible k-points) on 4 vCPUs (Intel Xeon).", "Together these used 4.8 vCPU-minutes."]}}